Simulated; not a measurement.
{"molecule": "SbMe2(NEt2)", "what": "How (diethylamido)dimethylantimony ionises, takes up an electron and breaks into ions, in the gas", "formula": "C6H16NSb", "ligands": {"Me": "methyl", "NEt2": "diethylamido"}, "about": "Each species is calculated as one molecule in vacuum, in its lowest form found. Molecules are chosen to fill series, and some have never been made.", "series": ["The ions of MMe2(NEt2), in the gas", "The ions of Sb(NEt2)X2, in the gas", "The ions of SbMe2X, in the gas", "Ions by the loss of Me from MMe2(NEt2), in the gas", "Ions by the loss of X from Sb(NEt2)X2, in the gas", "Ions by the loss of Me from SbMe2X, in the gas", "Ions by the loss of NEt2 from MMe2(NEt2), in the gas", "Ions by the loss of NEt2 from Sb(NEt2)X2, in the gas", "Ions by the loss of X from SbMe2X, in the gas"], "method": {"program": "PySCF 2.15.1, with density fitting. Our own code converges most of its orbitals, by direct minimisation, moves the atoms, and does some of its sums in a faster order.", "structures": "Relaxed in ωB97X-D3(BJ) and def2-TZVP (def2-SVP on C and H past 12 atoms), with core potentials beyond Kr, and with diffuse s and p functions for an anion. Differences of its forces gave the harmonic vibrations. Hirshfeld's charges and spins rest on spherical, spin-restricted Hartree–Fock atoms in their ground configurations, with fractional fillings.", "search": "A neutral's shapes, conformers and spins were searched with the learned potential OrbMol-v2, and then with DFT. Each ion was relaxed in its likely spins, first in def2-SVP, from the neutral's structure, from forms that the potential proposed and, with up to 8 atoms, from stretched and bent ones. It's the lowest form that any start reached, even if its bonds changed. Other isomers weren't searched for, and may lie lower.", "energies": "Differences of single points on those structures, with all electrons and scalar relativity (X2C), in x2c-TZVPPall with diffuse s, p and d functions (on H, x2c-TZVPall with a diffuse s). Each electronic state is the lowest found in ωB97X-D3(BJ), and the other methods start from it. Open shells are unrestricted, and so is a singlet where that was found to lower it. The main method is ωB97M-V, whose VV10 term is added after convergence, and B2GP-PLYP is a double hybrid. Each species has the spin that is lowest in ωB97M-V, unless all three other functionals put another lower. PBE0, and r²SCAN more so, tend to spread a hole or an extra electron too widely, which makes such ions too stable. An anion counts only if it holds its electron, in ωB97M-V and at its own structure, since the energy of one that doesn't depends on the basis.", "CCSD(T)": "On BHandHLYP's determinant of the same state, in x2c-QZVPPall with diffuse s to f functions (on H, x2c-TZVPPall with diffuse s and p). The empty orbitals are cut to the natural ones with fillings over about 10⁻⁴, and MP2 adds the rest. The valence is correlated, with the outer core of groups 1 to 12 and the filled d shell of groups 13 and 14. It isn't extrapolated to a complete basis.", "shared_terms": "Every method's value includes the same spin–orbit shift, from two-component X2C with Boettger's screening, in a split-valence basis, with 30% exact and 70% non-collinear Slater exchange, whose spin part is scaled where a transition metal's spin would otherwise change. In tests that scaling itself lowered a state by up to 0.14 eV (2% of an ionisation energy), and which states had it isn't recorded. The shift can also miss much of a degenerate level's lowering, which matters most in small radicals of heavy metals. Adiabatic values and thresholds are for 0 K, with the same unscaled zero-point energies. Vertical ones have none. An affinity is positive where the anion lies below the neutral.", "neutrals_whose_search_was_refined_in_PBE0-D3(BJ)_in_dft": ["SbMe2(NEt2)", "CH3", "SbMe2", "NEt2"]}, "checks_against_measurements": ["On 58 measured vertical ionisation energies of main-group molecules (all closed-shell, and mostly halides, hydrides and organics), ωB97M-V is off by a mean of 0.14 eV (1.3%), which passes the limit of 3% that was set beforehand, as do its trends. It had no case like this one, so this counts as unchecked.", "On 34 measured adiabatic ionisation energies of main-group molecules (mostly small hydrides, halides and alkyls, and none of Ga, In, Sn or Zn), ωB97M-V is off by a mean of 0.16 eV (1.6%), which passes the limit of 3% that was set beforehand, as do its trends. It had no case like this one, so this counts as unchecked.", "On 16 measured thresholds of dissociative ionisation (of halomethanes, three hydrides and three carbonyls), ωB97M-V is off by a mean of 0.25 eV (2.1%), which passes the limit of 3% that was set beforehand, as do its trends. It had no case like this one, so this counts as unchecked.", "Vertical affinities and the other thresholds have no check of their own."], "check_of_the_search": "120 of these molecules, of up to 25 atoms, were drawn at random and calculated again from other starts, with twice the search. Of 63 main-group ones, 59 kept their ionisation energies and adiabatic affinity within 0.05 eV (about 0.5% of an ionisation energy), and in 1 a value changed by over 0.2 eV or only one search found the ion. Of 57 with a transition metal, 54 kept their ionisation energies and adiabatic affinity within 0.05 eV (about 0.5% of an ionisation energy), and in none a value changed by over 0.2 eV or only one search found the ion.", "check_in_a_second_code": "Psi4 1.11 repeated ωB97M-V's single points for 56 small molecules drawn at random, from its own first guess and with no search for the electronic state. Of 99 adiabatic ionisation energies and affinities, 88 agree within 0.02 eV (about 0.2% of an ionisation energy, or 1% of an affinity), and 9 differ by over 0.1 eV. In 8 of those Psi4's total energies are the higher, as they would be if it stopped in a higher state. The median difference is 0.3 meV. ", "ionisation": {"vertical_ionisation_energy": {"eV": {"ωB97M-V": 7.6, "PBE0-D3(BJ)": 7.41, "r²SCAN-D4": 7.32, "B2GP-PLYP-D3(BJ)": 7.58, "CCSD(T)": 7.69}, "agreement": "They agree on its sign, and span 0.37 eV (5% of ωB97M-V's).", "of_which_eV": {"spin–orbit": 0.0}}, "adiabatic_ionisation_energy": {"eV": {"ωB97M-V": 7.1, "PBE0-D3(BJ)": 6.9, "r²SCAN-D4": 6.79, "B2GP-PLYP-D3(BJ)": 7.08, "CCSD(T)": 7.16}, "agreement": "They agree on its sign, and span 0.37 eV (5% of ωB97M-V's).", "of_which_eV": {"zero-point": 0.01, "spin–orbit": 0.0}}, "the_ion's_relaxation_from_the_neutral's_structure_in_ωB97M-V_eV": -0.51, "the_orbital_that_is_emptied_in_ωB97M-V": {"percent_on": {"N 2p": 71, "C 2p": 16, "H 1s": 8}, "rms_radius_Å": 1.7, "without_that_electron_it_is_a": "doublet"}}, "attachment": {"notes": ["At the neutral's structure, SbMe2(NEt2)⁻ isn't bound in these calculations, so no vertical affinity is given.", "No form of SbMe2(NEt2)⁻ was found that holds its electron and lies less than 1 eV above SbMe2(NEt2), in ωB97X-D3(BJ) and without zero-point energy."]}, "breaking": {"a_threshold_is": "The least energy that an electron has to bring, for two parts at rest in their lowest forms. An ion can appear later than that, since no barrier or rate of breaking is calculated, and attachment happens only at the molecule's resonances, which aren't calculated either. A negative threshold means that the step gives out energy. To break a bond into neutrals or an ion pair, an electron usually has to excite the molecule first, which can take several eV more than the energy given. Only the breaks that are listed were calculated, and another, such as one within a ligand or the loss of H2 or HX, may need less.", "breaks": [{"parts": [{"species": "SbMe(NEt2)", "name": "(diethylamido)(methyl)antimony", "spins": {"SbMe(NEt2)": "doublet", "SbMe(NEt2)⁺": "singlet", "SbMe(NEt2)⁻": "singlet"}, "in_ωB97M-V_eV": {"adiabatic ionisation energy": 6.28, "adiabatic electron affinity": 0.97}}, {"species": "CH3", "name": "methyl radical", "spins": {"CH3": "doublet", "CH3⁺": "singlet", "CH3⁻": "singlet"}, "in_ωB97M-V_eV": {"adiabatic ionisation energy": 9.74, "adiabatic electron affinity": 0.05}}], "thresholds": [{"bond dissociation energy at 0 K": "SbMe2(NEt2) → SbMe(NEt2) + CH3", "eV": {"ωB97M-V": 2.44, "PBE0-D3(BJ)": 2.36, "r²SCAN-D4": 2.17, "B2GP-PLYP-D3(BJ)": 2.35, "CCSD(T)": 2.42}, "agreement": "They agree on its sign, and span 0.27 eV (11% of ωB97M-V's).", "of_which_eV": {"zero-point": -0.18, "spin–orbit": -0.01}}, {"dissociative ionisation": "e⁻ + SbMe2(NEt2) → SbMe(NEt2)⁺ + CH3 + 2 e⁻", "eV": {"ωB97M-V": 8.72, "PBE0-D3(BJ)": 8.6, "r²SCAN-D4": 8.4, "B2GP-PLYP-D3(BJ)": 8.5, "CCSD(T)": 8.61}, "agreement": "They agree on its sign, and span 0.32 eV (4% of ωB97M-V's).", "of_which_eV": {"zero-point": -0.14, "spin–orbit": -0.01}, "dissociation_energy_of_SbMe2(NEt2)⁺_into_these_in_ωB97M-V_eV": 1.62}, {"dissociative ionisation": "e⁻ + SbMe2(NEt2) → SbMe(NEt2) + CH3⁺ + 2 e⁻", "eV": {"ωB97M-V": 12.18, "PBE0-D3(BJ)": 12.35, "r²SCAN-D4": 12.32, "B2GP-PLYP-D3(BJ)": 12.13, "CCSD(T)": 12.23}, "agreement": "They agree on its sign, and span 0.22 eV (2% of ωB97M-V's).", "of_which_eV": {"zero-point": -0.14, "spin–orbit": -0.01}, "dissociation_energy_of_SbMe2(NEt2)⁺_into_these_in_ωB97M-V_eV": 5.08}, {"dissociative attachment": "e⁻ + SbMe2(NEt2) → SbMe(NEt2)⁻ + CH3", "eV": {"ωB97M-V": 1.48, "PBE0-D3(BJ)": 1.47, "r²SCAN-D4": 1.29, "B2GP-PLYP-D3(BJ)": 1.45, "CCSD(T)": 1.41}, "agreement": "They agree on its sign, and span 0.19 eV (13% of ωB97M-V's).", "of_which_eV": {"zero-point": -0.24, "spin–orbit": -0.02}}, {"dissociative attachment": "e⁻ + SbMe2(NEt2) → SbMe(NEt2) + CH3⁻", "eV": {"ωB97M-V": 2.39, "PBE0-D3(BJ)": 2.43, "r²SCAN-D4": 2.3, "B2GP-PLYP-D3(BJ)": 2.4, "CCSD(T)": 2.37}, "agreement": "They agree on its sign, and span 0.13 eV (5% of ωB97M-V's).", "of_which_eV": {"zero-point": -0.21, "spin–orbit": -0.01}}, {"ion pair": "e⁻ + SbMe2(NEt2) → SbMe(NEt2)⁺ + CH3⁻ + e⁻", "eV": {"ωB97M-V": 8.67, "PBE0-D3(BJ)": 8.67, "r²SCAN-D4": 8.53, "B2GP-PLYP-D3(BJ)": 8.55, "CCSD(T)": 8.56}, "agreement": "They agree on its sign, and span 0.14 eV (2% of ωB97M-V's).", "of_which_eV": {"zero-point": -0.17, "spin–orbit": -0.01}}]}, {"parts": [{"species": "SbMe2", "name": "dimethylantimony", "spins": {"SbMe2": "doublet", "SbMe2⁺": "singlet", "SbMe2⁻": "singlet"}, "in_ωB97M-V_eV": {"adiabatic ionisation energy": 7.47, "adiabatic electron affinity": 0.84}}, {"species": "NEt2", "name": "diethylaminyl radical", "spins": {"NEt2": "doublet", "NEt2⁺": "singlet", "NEt2⁻": "singlet"}, "in_ωB97M-V_eV": {"adiabatic ionisation energy, to NEt2⁺ (rearranged)": 5.09, "adiabatic electron affinity": 0.66}, "notes": ["NEt2⁺ has 1 stretched or broken C–H bond (1.97 Å) and 1 new N–H contact at a bonding distance (1.02 Å).", "In the search's def2-SVP, the lowest form with the neutral's bonds is a triplet 3.6 eV higher, which may not be a minimum."]}], "thresholds": [{"bond dissociation energy at 0 K": "SbMe2(NEt2) → SbMe2 + NEt2", "eV": {"ωB97M-V": 2.17, "PBE0-D3(BJ)": 2.07, "r²SCAN-D4": 1.92, "B2GP-PLYP-D3(BJ)": 2.22, "CCSD(T)": 2.27}, "agreement": "They agree on its sign, and span 0.35 eV (16% of ωB97M-V's).", "of_which_eV": {"zero-point": -0.14, "spin–orbit": -0.01}}, {"dissociative ionisation": "e⁻ + SbMe2(NEt2) → SbMe2⁺ + NEt2 + 2 e⁻", "eV": {"ωB97M-V": 9.65, "PBE0-D3(BJ)": 9.59, "r²SCAN-D4": 9.53, "B2GP-PLYP-D3(BJ)": 9.7, "CCSD(T)": 9.76}, "agreement": "They agree on its sign, and span 0.23 eV (2% of ωB97M-V's).", "of_which_eV": {"zero-point": -0.15, "spin–orbit": -0.04}, "dissociation_energy_of_SbMe2(NEt2)⁺_into_these_in_ωB97M-V_eV": 2.55}, {"dissociative ionisation": "e⁻ + SbMe2(NEt2) → SbMe2 + NEt2⁺ (rearranged) + 2 e⁻", "eV": {"ωB97M-V": 7.27, "PBE0-D3(BJ)": 7.24, "r²SCAN-D4": 7.18, "B2GP-PLYP-D3(BJ)": 7.29, "CCSD(T)": 7.38}, "agreement": "They agree on its sign, and span 0.20 eV (3% of ωB97M-V's).", "of_which_eV": {"zero-point": -0.01, "spin–orbit": -0.01}, "dissociation_energy_of_SbMe2(NEt2)⁺_into_these_in_ωB97M-V_eV": 0.17}, {"dissociative attachment": "e⁻ + SbMe2(NEt2) → SbMe2⁻ + NEt2", "eV": {"ωB97M-V": 1.34, "PBE0-D3(BJ)": 1.29, "r²SCAN-D4": 1.16, "B2GP-PLYP-D3(BJ)": 1.42, "CCSD(T)": 1.37}, "agreement": "They agree on its sign, and span 0.26 eV (19% of ωB97M-V's).", "of_which_eV": {"zero-point": -0.17, "spin–orbit": -0.01}}, {"dissociative attachment": "e⁻ + SbMe2(NEt2) → SbMe2 + NEt2⁻", "eV": {"ωB97M-V": 1.51, "PBE0-D3(BJ)": 1.49, "r²SCAN-D4": 1.32, "B2GP-PLYP-D3(BJ)": 1.55, "CCSD(T)": 1.53}, "agreement": "They agree on its sign, and span 0.23 eV (15% of ωB97M-V's).", "of_which_eV": {"zero-point": -0.22, "spin–orbit": -0.01}}, {"ion pair": "e⁻ + SbMe2(NEt2) → SbMe2⁻ + NEt2⁺ (rearranged) + e⁻", "eV": {"ωB97M-V": 6.43, "PBE0-D3(BJ)": 6.46, "r²SCAN-D4": 6.42, "B2GP-PLYP-D3(BJ)": 6.49, "CCSD(T)": 6.49}, "agreement": "They agree on its sign, and span 0.07 eV (1% of ωB97M-V's).", "of_which_eV": {"zero-point": -0.04, "spin–orbit": -0.01}}]}], "notes": ["In ωB97M-V the lowest dissociative ionisation here is e⁻ + SbMe2(NEt2) → SbMe2 + NEt2⁺ (rearranged) + 2 e⁻, at 7.27 eV. It's the lowest in the other methods too.", "Of the thresholds given, the lowest whose ion keeps its own bonds is e⁻ + SbMe2(NEt2) → SbMe(NEt2)⁺ + CH3 + 2 e⁻, at 8.72 eV.", "In ωB97M-V the lowest dissociative attachment here is e⁻ + SbMe2(NEt2) → SbMe2⁻ + NEt2, at 1.34 eV. It's the lowest in the other methods too."]}, "structures": [{"species": "SbMe2(NEt2)", "spin": "singlet", "in_ωB97X-D3(BJ)": {"parts": [{"part": "Sb", "count": 1, "Hirshfeld_charge_e": 0.33}, {"part": "Me", "count": 1, "distances_Å": {"Sb–C": 2.145}, "Hirshfeld_charge_e": -0.1}, {"part": "Me", "count": 1, "distances_Å": {"Sb–C": 2.135}, "Hirshfeld_charge_e": -0.09}, {"part": "NEt2", "count": 1, "distances_Å": {"Sb–N": 2.015}, "Hirshfeld_charge_e": -0.15}], "angles_degrees": {"C–Sb–C": [94], "C–Sb–N": [96, 100]}, "zero_point_energy_eV": 5.783, "atoms_Å": "Sb 0.000 0.000 0.000; C -0.408 -0.984 1.862; H 0.534 -1.362 2.289; H -0.867 -0.292 2.583; H -1.084 -1.836 1.700; C 0.974 1.663 0.920; H 1.161 2.447 0.172; H 1.937 1.337 1.340; H 0.358 2.079 1.731; C -3.316 -0.926 -0.996; C -2.611 0.386 -1.352; N -1.764 0.928 -0.298; C -2.469 1.602 0.781; C -2.796 3.058 0.448; H -2.577 -1.723 -0.805; H -3.935 -0.818 -0.091; H -3.972 -1.263 -1.816; H -1.990 0.230 -2.252; H -3.362 1.145 -1.636; H -3.399 1.063 1.049; H -1.847 1.579 1.690; H -3.419 3.131 -0.458; H -1.870 3.624 0.264; H -3.345 3.541 1.274"}}, {"species": "SbMe2(NEt2)⁺", "spin": "doublet", "⟨S²⟩_in_ωB97M-V": 0.76, "starts_relaxed": {"by the learned potential": 30, "by DFT": 3}, "in_ωB97X-D3(BJ)": {"parts": [{"part": "Sb", "count": 1, "Hirshfeld_charge_e": 0.49, "Hirshfeld_spin": 0.08}, {"part": "Me", "count": 2, "distances_Å": {"Sb–C": 2.123}, "Hirshfeld_charge_e": 0.02, "Hirshfeld_spin": 0.03}, {"part": "NEt2", "count": 1, "distances_Å": {"Sb–N": 2.111}, "Hirshfeld_charge_e": 0.49, "Hirshfeld_spin": 0.86}], "angles_degrees": {"C–Sb–C": [97], "C–Sb–N": [94]}, "zero_point_energy_eV": 5.798, "atoms_Å": "Sb 0.000 0.000 0.000; C 0.069 -1.891 -0.964; H -0.928 -2.348 -1.021; H 0.423 -1.706 -1.989; H 0.776 -2.564 -0.460; C 2.091 0.361 -0.023; H 2.356 1.222 0.606; H 2.366 0.597 -1.062; H 2.642 -0.534 0.295; C -2.175 -1.220 3.056; C -0.982 -1.826 2.304; N -0.001 -0.819 1.945; C 0.762 -0.200 3.016; C 0.408 1.281 3.194; H -2.895 -2.022 3.276; H -2.681 -0.459 2.444; H -1.870 -0.767 4.010; H -1.319 -2.330 1.388; H -0.473 -2.573 2.939; H 1.829 -0.298 2.751; H 0.593 -0.759 3.948; H 1.006 1.693 4.019; H -0.656 1.409 3.438; H 0.634 1.868 2.292"}}], "run_times": ["ωB97X-D3(BJ) relaxations of a neutral species, with its vibrations, and its single points in four functionals and with spin–orbit coupling, and its ions at that structure, its Hartree–Fock orbitals and its dipole in small fields, in PySCF, 2 runs (20 to 24 atoms): 1,057 to 1,328 s each on 8 vCPUs (Intel Xeon).", "CCSD(T) in a quadruple-zeta basis, in PySCF, 3 runs (24 atoms): 2,551 to 16,979 s each on 32 vCPUs (AMD EPYC, Intel Xeon).", "search over the ions' shapes, conformers and spins, with the learned potential OrbMol-v2, 5 runs (4 to 24 atoms): 24 to 168 s each on 4 vCPUs (AMD EPYC, Intel Xeon).", "ωB97X-D3(BJ) relaxations of a cation, with its vibrations, and its single points in four functionals and with spin–orbit coupling, in PySCF, 2 runs (20 to 24 atoms): 1,018 to 2,003 s each on 8 vCPUs (AMD EPYC).", "ωB97X-D3(BJ) relaxations of an anion, in PySCF (24 atoms): 1,051 s on 8 vCPUs (Intel Xeon).", "search over shapes, conformers and spins, with the learned potential OrbMol-v2 (20 atoms): 75 s on 4 vCPUs (AMD EPYC).", "CCSD(T) in a quadruple-zeta basis, in PySCF, 6 runs (20 atoms): 792 to 5,897 s each on 16 vCPUs (AMD EPYC, Intel Xeon).", "ωB97X-D3(BJ) relaxations of an anion, with its vibrations, and its single points in four functionals and with spin–orbit coupling, in PySCF (20 atoms): 1,202 s on 8 vCPUs (AMD EPYC).", "ωB97X-D3(BJ) relaxations of a neutral species, with its vibrations, and its single points in four functionals and with spin–orbit coupling, and its ions at that structure, its Hartree–Fock orbitals and its dipole in small fields, in PySCF, 3 runs (4 to 15 atoms): 35 to 705 s each on 4 vCPUs (AMD EPYC).", "CCSD(T) in a quadruple-zeta basis, in PySCF, 6 runs (4 to 9 atoms): 9 to 308 s each on 4 vCPUs (AMD EPYC).", "ωB97X-D3(BJ) relaxations of a cation, with its vibrations, and its single points in four functionals and with spin–orbit coupling, in PySCF, 3 runs (4 to 15 atoms): 17 to 371 s each on 4 vCPUs (AMD EPYC).", "ωB97X-D3(BJ) relaxations of an anion, with its vibrations, and its single points in four functionals and with spin–orbit coupling, in PySCF, 3 runs (4 to 15 atoms): 29 to 432 s each on 4 vCPUs (AMD EPYC).", "CCSD(T) in a quadruple-zeta basis, in PySCF, 6 runs (15 atoms): 184 to 854 s each on 8 vCPUs (AMD EPYC, Intel Xeon)."]}